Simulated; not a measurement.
{"material": "amorphous SiO₂/largely crystalline HfO₂ with an oxide layer of 75% Sc and 25% Sm", "family": "dipole layers between amorphous silica and largely crystalline hafnia", "design": {"dopant": "Sm", "codopant": "Sc", "share": 75}, "added_cations_1e14_per_cm2": {"Sc": 5.44, "Sm": 1.81}, "method": "Learned potentials made this structure. NEP89 quenched the two films, and PET-MAD relaxed them, and then, with every mass set to 25 u, melted the middle of the stack at 5000 K, held it at 3200 K for 4.5 ps, cooled it to 1400 K in 9 ps and then to 100 K, and relaxed it. r²SCAN in our DFT code at 500 eV (PAW, Γ point, dipole correction) then relaxed it for up to 12 steps, towards 0.12 eV/Å. Atoms tagged 0 stayed where the potentials put them, and those tagged 2 moved as one body. The undoped stacks' and crystalline oxides' values were calculated beforehand in our DFT code, with the same PAW files. A threshold shift is the vacuum step of a blank, which is the same stack with a layer of HfO₂, less this stack's. The learned potential is poor for open 4f shells, so it melted Y in place of Sm, and only the DFT relaxation tells the two apart. There Sm is trivalent, with its 4f electrons held in the core, so their levels are left out of the gap.", "check_against_measurements": "This method missed its check: for six elements, differences between mean shifts were 0.32 V off, where 0.25 was allowed and predicting no change gives 0.44. That supports a large change's direction, and not its size. The other quantities are unchecked. Measured with Sc alone, in other stacks: −0.05 V for a whole film of its oxide, with fixed charge taken out (Adachi et al., ECS Transactions 11(4), 157, 2007). No measured shift was compared for Sm.", "limits": "There is no silicon channel, gate metal or fixed charge, and the layer was put at the interface by hand. The potentials have no explicit long-range electrostatics. PET-MAD's energies favour large dipoles more than r²SCAN's do, so it probably exaggerates differences between layers. The slab's free faces can set its gap. The melt's height is fixed by an assumed volume for each oxide, which the added thickness mostly repeats.", "note": "This is one small glass. Its step scatters from glass to glass by 0.6 to 1.2 V, depending on the layer, so only the mean of many is a prediction. A state's shares are as our DFT code divides it among the atoms, and another division would give other shares.", "caution": "Some of these results are doubtful; see the notes after them.", "zero_of_the_shifts": "The blank only adds HfO₂ to HfO₂, which should shift nothing, yet its vacuum step lies 0.26 ± 0.05 V from that of the stack with no layer, for an unknown cause. So the zero of these shifts is unsure by about that much, and those from the blank were mostly more negative than the measured ones. This layer's mean shift is negative from the blank and positive from the stack with no layer, so the calculation doesn't show which way it moves a threshold.", "threshold_shift_of_all_cells_V": {"mean": -0.193, "standard_error": 0.064, "cells": 128, "mean_from_the_stack_with_no_layer": 0.072}, "r2SCAN": {"vacuum_step_hafnia_less_silica_eV": 0.013, "slab_gap_eV": 3.85, "highest_filled_state_shares": {"Si": 0.0, "O": 0.95, "Hf": 0.05, "Sc": 0.0, "Sm": 0.0}, "lowest_empty_state_shares": {"Si": 0.01, "O": 0.26, "Hf": 0.04, "Sc": 0.67, "Sm": 0.02}, "threshold_shift_V": -2.105, "largest_force_left_eV_per_angstrom": 0.101, "dopants": {"Sc": {"effective_coordination_number": 5.02, "oxygen_bond_angstrom": 2.104, "share_of_its_oxygens_on_Si": 0.62, "share_of_its_oxygens_on_Hf": 0.5}, "Sm": {"effective_coordination_number": 4.77, "oxygen_bond_angstrom": 2.322, "share_of_its_oxygens_on_Si": 0.8, "share_of_its_oxygens_on_Hf": 0.4}}, "Si_O_Si_bridges": 39, "oxygens_on_one_Si": 19, "O_O_bonds": 0}, "structure_from_the_learned_potentials": {"cell_angstrom": [10.5, 10.5, 29.0], "elements": "Si O Si Si Si O O O O Si O O Si O O O O O Si O O Si O O Si Si O Si O Si O O O O Si O O Si O Si O O O Si Si O Si Si Si O Si O O O Si O O O O O O O O Si O O O O O Si O O O Hf Hf Hf Hf Hf Hf O Hf O Hf O O O O O Hf Hf O O O O Hf O O O Hf O O O O O Hf O O O O Hf Hf Hf Hf O O O O O O O O Hf O Hf O O O Hf O O O O Hf O O O O Hf O Hf O O Hf O O Sc Sc O O O Sm O Sc O Sm O O Sc Sc Sc O O O O", "tags": "11110110001110111110001100100110001001000111100100111100011001000011011112122121111121212221122221111212121121221211221111211221112211222222122211111111111111111111", "positions_angstrom": [[0.077, 9.226, 13.461], [10.073, 2.683, 12.113], [7.773, 8.879, 12.179], [2.671, 7.892, 9.439], [8.864, 7.868, 6.483], [1.886, 2.391, 14.186], [2.012, 7.444, 10.901], [5.533, 2.681, 6.82], [7.373, 4.471, 6.18], [2.384, 2.802, 9.036], [4.407, 8.882, 12.186], [9.142, 3.815, 10.311], [0.404, 4.24, 17.72], [10.433, 10.126, 8.711], [3.294, 9.4, 9.53], [8.848, 1.251, 9.983], [9.917, 7.49, 10.201], [3.254, 1.666, 9.84], [8.388, 7.502, 9.586], [9.747, 3.645, 5.531], [7.304, 3.575, 8.624], [9.928, 2.061, 5.911], [7.452, 7.565, 13.04], [0.117, 0.304, 14.245], [4.35, 5.27, 8.94], [6.373, 3.944, 7.33], [5.016, 7.56, 16.079], [0.784, 9.171, 7.699], [3.167, 4.187, 8.821], [2.51, 3.773, 13.62], [0.626, 5.81, 17.332], [6.188, 0.344, 5.801], [8.029, 0.079, 7.647], [1.421, 7.861, 8.384], [0.636, 3.729, 11.269], [2.064, 2.247, 7.572], [4.922, 0.519, 8.154], [5.14, 10.315, 12.23], [10.311, 8.581, 6.562], [8.949, 4.845, 6.313], [3.718, 6.763, 9.019], [0.354, 5.327, 11.317], [10.357, 8.519, 14.974], [8.442, 4.609, 9.122], [4.131, 0.306, 9.527], [1.906, 10.106, 7.016], [2.13, 1.106, 6.439], [8.693, 2.445, 11.096], [5.07, 1.144, 6.654], [5.334, 5.141, 7.671], [3.557, 8.351, 16.08], [9.27, 9.444, 12.49], [5.24, 0.4, 10.69], [7.841, 5.978, 9.716], [7.746, 10.481, 6.041], [3.649, 1.097, 5.855], [9.071, 6.394, 5.808], [5.027, 4.711, 10.338], [4.328, 0.989, 13.01], [9.815, 1.931, 7.54], [0.899, 1.515, 5.44], [6.7, 10.039, 12.627], [9.45, 4.824, 7.87], [9.256, 0.728, 8.479], [8.181, 7.773, 7.968], [7.981, 8.925, 5.601], [4.114, 3.881, 13.706], [7.288, 2.574, 11.82], [8.751, 1.072, 5.324], [0.455, 6.926, 11.306], [7.615, 8.546, 10.554], [1.02, 3.064, 9.845], [1.76, 0.485, 16.275], [7.033, 9.086, 23.247], [5.296, 7.386, 18.289], [8.783, 6.502, 22.148], [5.281, 1.25, 22.146], [3.299, 4.761, 19.387], [5.281, 6.5, 22.149], [3.521, 8.69, 17.699], [6.92, 4.872, 19.666], [8.816, 8.91, 19.768], [7.683, 4.821, 16.215], [2.352, 7.262, 15.883], [1.78, 10.381, 23.617], [2.029, 6.311, 19.913], [0.036, 5.093, 21.669], [10.4, 8.65, 17.769], [0.032, 9.089, 23.248], [1.781, 6.5, 22.153], [0.028, 10.343, 21.664], [3.537, 9.359, 14.845], [1.951, 1.075, 19.849], [3.53, 10.338, 21.662], [0.032, 3.836, 23.25], [7.033, 2.363, 21.858], [1.779, 2.687, 23.673], [7.354, 3.01, 19.328], [8.553, 1.968, 18.083], [5.078, 3.798, 19.696], [6.176, 5.375, 15.07], [8.783, 7.938, 23.675], [9.332, 4.577, 14.973], [5.281, 10.379, 23.618], [7.014, 10.006, 19.583], [0.033, 7.619, 21.858], [1.404, 3.767, 18.941], [8.566, 6.189, 19.884], [8.78, 10.379, 23.622], [3.547, 10.11, 19.547], [8.783, 1.251, 22.147], [3.532, 9.086, 23.246], [0.011, 10.014, 19.611], [1.782, 7.94, 23.676], [5.322, 0.978, 20.043], [1.793, 9.0, 19.582], [7.034, 10.336, 21.662], [3.531, 7.612, 21.86], [5.206, 8.916, 19.672], [5.308, 6.283, 19.991], [1.63, 9.584, 12.918], [5.429, 2.284, 18.367], [0.031, 2.371, 21.855], [10.419, 10.24, 16.27], [6.829, 3.127, 16.898], [7.033, 7.613, 21.859], [8.779, 5.129, 23.619], [8.682, 7.401, 18.293], [8.771, 0.927, 19.95], [8.797, 6.657, 16.377], [5.282, 2.687, 23.672], [3.528, 5.086, 21.666], [2.089, 1.894, 17.884], [10.494, 0.883, 18.115], [7.029, 5.087, 21.664], [3.531, 2.364, 21.859], [5.28, 5.128, 23.622], [3.53, 3.835, 23.249], [8.783, 2.687, 23.675], [1.779, 1.252, 22.144], [3.683, 6.006, 17.833], [5.282, 7.938, 23.673], [7.032, 3.835, 23.247], [1.782, 5.13, 23.629], [1.9, 4.999, 14.512], [3.753, 5.552, 15.395], [2.904, 7.999, 12.954], [4.106, 6.639, 13.773], [3.865, 0.835, 17.976], [0.89, 3.146, 16.595], [10.206, 2.564, 14.682], [7.041, 8.482, 18.038], [1.841, 7.356, 18.272], [0.406, 7.447, 12.845], [5.14, 3.109, 11.816], [9.3, 3.966, 17.85], [3.62, 3.276, 17.758], [2.456, 0.471, 14.215], [0.013, 6.366, 15.355], [5.981, 7.116, 14.233], [6.933, 0.732, 18.002], [2.092, 3.706, 12.041], [6.833, 5.895, 17.874], [9.098, 1.293, 16.118]]}, "structure_after_r2SCAN": {"cell_angstrom": [10.5, 10.5, 29.0], "elements": "Si O Si Si Si O O O O Si O O Si O O O O O Si O O Si O O Si Si O Si O Si O O O O Si O O Si O Si O O O Si Si O Si Si Si O Si O O O Si O O O O O O O O Si O O O O O Si O O O Hf Hf Hf Hf Hf Hf O Hf O Hf O O O O O Hf Hf O O O O Hf O O O Hf O O O O O Hf O O O O Hf Hf Hf Hf O O O O O O O O Hf O Hf O O O Hf O O O O Hf O O O O Hf O Hf O O Hf O O Sc Sc O O O Sm O Sc O Sm O O Sc Sc Sc O O O O", "tags": "11110110001110111110001100100110001001000111100100111100011001000011011112122121111121212221122221111212121121221211221111211221112211222222122211111111111111111111", "positions_angstrom": [[0.12, 9.067, 13.355], [10.132, 2.628, 12.038], [7.813, 8.836, 12.124], [2.672, 7.89, 9.429], [8.864, 7.868, 6.483], [1.897, 2.228, 14.008], [2.01, 7.393, 10.859], [5.533, 2.681, 6.82], [7.373, 4.471, 6.18], [2.384, 2.802, 9.036], [4.554, 8.733, 12.098], [9.116, 3.807, 10.307], [0.446, 4.064, 17.547], [10.433, 10.126, 8.711], [3.275, 9.406, 9.534], [8.844, 1.24, 9.966], [9.923, 7.434, 10.144], [3.278, 1.674, 9.842], [8.385, 7.485, 9.57], [9.747, 3.645, 5.531], [7.304, 3.575, 8.624], [9.928, 2.061, 5.911], [7.498, 7.497, 12.935], [0.189, 0.127, 14.12], [4.35, 5.27, 8.94], [6.373, 3.944, 7.33], [5.067, 7.408, 15.902], [0.784, 9.171, 7.699], [3.167, 4.187, 8.821], [2.508, 3.647, 13.578], [0.641, 5.635, 17.16], [6.188, 0.344, 5.801], [8.029, 0.079, 7.647], [1.421, 7.861, 8.384], [0.692, 3.676, 11.234], [2.064, 2.247, 7.572], [4.922, 0.519, 8.154], [5.202, 10.205, 12.191], [10.311, 8.581, 6.562], [8.949, 4.845, 6.313], [3.718, 6.763, 9.019], [0.403, 5.26, 11.2], [10.376, 8.36, 14.857], [8.437, 4.608, 9.123], [4.137, 0.297, 9.528], [1.906, 10.106, 7.016], [2.13, 1.106, 6.439], [8.72, 2.426, 11.079], [5.07, 1.144, 6.654], [5.334, 5.141, 7.671], [3.617, 8.208, 15.918], [9.329, 9.353, 12.379], [5.268, 0.358, 10.667], [7.819, 5.971, 9.704], [7.746, 10.481, 6.041], [3.649, 1.097, 5.855], [9.071, 6.394, 5.808], [5.042, 4.728, 10.321], [4.334, 0.833, 12.968], [9.815, 1.931, 7.54], [0.899, 1.515, 5.44], [6.772, 10.016, 12.593], [9.45, 4.824, 7.87], [9.256, 0.728, 8.479], [8.181, 7.773, 7.968], [7.981, 8.925, 5.601], [4.105, 3.733, 13.744], [7.349, 2.516, 11.856], [8.751, 1.072, 5.324], [0.463, 6.852, 11.234], [7.621, 8.556, 10.497], [1.001, 3.01, 9.802], [1.822, 0.303, 16.112], [7.081, 8.854, 23.035], [5.352, 7.19, 18.104], [8.831, 6.27, 21.936], [5.329, 1.019, 21.934], [3.375, 4.572, 19.179], [5.329, 6.268, 21.937], [3.583, 8.517, 17.531], [6.953, 4.653, 19.468], [8.865, 8.699, 19.583], [7.696, 4.657, 16.04], [2.406, 7.135, 15.719], [1.828, 10.149, 23.404], [2.104, 6.111, 19.685], [0.084, 4.862, 21.457], [10.459, 8.45, 17.601], [0.08, 8.857, 23.036], [1.829, 6.269, 21.94], [0.077, 10.111, 21.452], [3.607, 9.192, 14.663], [2.011, 0.871, 19.65], [3.578, 10.106, 21.45], [0.08, 3.605, 23.038], [7.081, 2.132, 21.646], [1.828, 2.455, 23.461], [7.389, 2.798, 19.115], [8.599, 1.755, 17.912], [5.127, 3.566, 19.491], [6.188, 5.215, 14.898], [8.831, 7.706, 23.463], [9.317, 4.487, 14.757], [5.329, 10.147, 23.406], [7.053, 9.794, 19.378], [0.081, 7.387, 21.646], [1.449, 3.586, 18.761], [8.609, 5.963, 19.678], [8.828, 10.148, 23.41], [3.606, 9.909, 19.346], [8.831, 1.019, 21.935], [3.58, 8.855, 23.034], [0.065, 9.795, 19.42], [1.83, 7.709, 23.464], [5.376, 0.754, 19.824], [1.847, 8.8, 19.39], [7.082, 10.105, 21.45], [3.579, 7.381, 21.648], [5.252, 8.694, 19.491], [5.317, 6.04, 19.768], [1.674, 9.395, 12.8], [5.479, 2.08, 18.144], [0.08, 2.139, 21.643], [10.472, 10.053, 16.131], [6.86, 2.944, 16.677], [7.081, 7.382, 21.647], [8.827, 4.897, 23.407], [8.74, 7.202, 18.124], [8.814, 0.712, 19.741], [8.808, 6.502, 16.193], [5.33, 2.455, 23.46], [3.576, 4.854, 21.454], [2.139, 1.71, 17.713], [10.563, 0.697, 17.944], [7.078, 4.856, 21.452], [3.579, 2.132, 21.646], [5.328, 4.896, 23.41], [3.579, 3.603, 23.037], [8.832, 2.456, 23.463], [1.827, 1.021, 21.932], [3.754, 5.8, 17.581], [5.33, 7.706, 23.46], [7.08, 3.603, 23.035], [1.83, 4.898, 23.417], [1.879, 4.857, 14.452], [3.789, 5.393, 15.336], [3.016, 7.878, 12.877], [4.127, 6.451, 13.641], [3.912, 0.652, 17.77], [0.943, 2.971, 16.426], [10.168, 2.416, 14.549], [7.091, 8.273, 17.858], [1.876, 7.178, 18.066], [0.361, 7.304, 12.777], [5.146, 3.027, 11.807], [9.338, 3.762, 17.62], [3.66, 3.102, 17.545], [2.475, 0.317, 14.094], [0.0, 6.209, 15.17], [5.999, 6.952, 14.068], [6.98, 0.524, 17.795], [2.156, 3.672, 11.974], [6.867, 5.697, 17.683], [9.098, 1.036, 15.971]]}, "notes_on_the_results": {"known_limit": "Where our DFT code holds a lanthanide's 4f shell in the core, it uses pslibrary's PAW files with an added f projector. That projector was set by agreement with VASP, so a repeat in VASP isn't wholly independent. "}, "run_times": ["melt and quench of 2 cells with the learned potential PET-MAD, 64 runs (164 atoms): 2,531 to 5,647 s each on 4 vCPUs (AMD EPYC, Intel Xeon).", "r²SCAN relaxation in our DFT code, 128 runs (164 atoms): 131 to 772 s each on 16 vCPUs (AMD EPYC, Intel Xeon).", "HSE06 single point in our DFT code, 4 runs (164 atoms): 539 to 1,003 s each on 16 vCPUs (AMD EPYC, Intel Xeon)."]}